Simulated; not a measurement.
{"formula": "Ga5As3S3", "space_group": "Pmm2", "property": "point defect", "of": {"defect": "S on Ga's site", "site": ["Ga", "2h", 0.5, 0.1748, 0.5042]}, "method": {"name": "DD-RSH-CAM supercell at one k-point, with the atoms held where r²SCAN left them after a search in PBEsol, and corrected for its size", "program": "VASP 6.6.1, with our DFT code for the band gap and the permittivities, and pydefect 0.10.1 for the correction"}, "notes": ["The remaining notes are on the crystal's structure and ground state.", "The gap in r²SCAN is typically 20 to 30% too narrow, by our tests."], "caution": "Some of these results are doubtful; see the notes after them.", "values": {"host_band_gap_eV": 1.98, "stable_charges": [1, 0, -1, -3], "further_charges_may_be_stable": true, "transition_levels": [{"charges": "+1/0", "above_valence_band_eV": 0.74, "below_conduction_band_eV": 1.24}, {"charges": "0/-1", "above_valence_band_eV": 0.82, "below_conduction_band_eV": 1.16}, {"charges": "-1/-3", "above_valence_band_eV": 1.85, "below_conduction_band_eV": 0.13}]}, "structure": {"cell": {"a": 3.884, "b": 11.606, "c": 5.577}, "sites": [["Ga", "1a", 0, 0, 0], ["Ga", "2g", 0, 0.3454, 0.0274], ["Ga", "2h", 0.5, 0.1748, 0.5042], ["As", "1c", 0.5, 0, 0.2597], ["As", "2g", 0, 0.1767, 0.7627], ["S", "1b", 0, 0.5, 0.7964], ["S", "2h", 0.5, 0.3401, 0.2738]], "relaxed_in": "r²SCAN", "starting_structure": "a calculated one, made by putting other elements into a structure from the Materials Project or the Crystallography Open Database and relaxing it with the learned potential PET-OMat"}, "ground_state": {"method": "r²SCAN", "program": "our DFT code", "energy_above_hull_meV_per_atom": 20, "magnetic_order": "none"}, "notes_on_the_results": {"notes": ["Charges from +3 to −3 were calculated, in a supercell of 55 atoms whose images lie 9.6 Å apart. There, at one mean-value k-point, away from Γ, VASP relaxed 29 defect structures with PBEsol, and then, with r²SCAN, the best at each charge that the defect held. A relaxation stops, often at its first step in the second functional, once it is predicted to gain under 4 meV more in the first or 8 meV in the second, and that gain is counted. One that runs out of steps may have up to 50 meV left. The size correction (after Kumagai and Oba) uses a static permittivity of 10.2 to 12.7 by axis. Of three sites it is on the one that is lowest at a charge of +3, by 0.02 and 0.25 eV in PBEsol. Its other charges were started only there, and on another site its levels may differ.", "VASP then ran DD-RSH-CAM on six of the defect's structures and on the perfect cell, with the atoms held. Those are the states that were stable in r²SCAN or might become so, and the hybrid hasn't tested any other charge. The valence-band top is the perfect cell's highest level, moved by r²SCAN's step from its k-point to the true top, and the gap of 2.0 eV is DD-RSH-CAM's by our DFT code. DD-RSH-CAM's share of exact exchange falls from 100% at short range to 13% at long range, which is the inverse of the crystal's electronic permittivity, and is half way between at 0.4 Å.", "As the Fermi level rises through the gap, the defect's charge goes from +1 to 0, then −1, then −3. (+1/0) lies 0.74 eV above the valence-band top and 1.24 eV below the conduction-band bottom. (0/−1) lies 0.82 eV above the valence-band top and 1.16 eV below the conduction-band bottom. (−1/−3) lies 1.85 eV above the valence-band top and 0.13 eV below the conduction-band bottom. It takes more than one electron at once, but there the charge −2 lies 0.00 eV higher, so near that a negative U isn't shown.", "Counting from the valence-band top, the study from r²SCAN's energies, in HSE06's gap of 1.7 eV, has (+1/0) at 0.41 eV; (0/−1) at 0.60 eV; (−1/−2) at 1.45 eV; (−2/−3) at 1.60 eV. That puts (+1/0) 1.30 eV, (0/−1) 1.11 eV, (−1/−2) 0.26 eV and (−2/−3) 0.11 eV below HSE06's conduction-band bottom. That study's energy at a charge of 0 isn't plain r²SCAN's, whose self-interaction tends to spread a carrier. The trapped hole's energy is taken from its orbital, as calculated in the same structure without that carrier.", "At a charge of +1, it has 3 As at 2.35 to 2.41 Å, where Ga had 1 S at 2.31 Å and 3 As at 2.42 to 2.44 Å (of which 1 S is now 3.02 Å away). At a charge of 0, with one unpaired electron and 55% of the atoms' spin on two As, it has 3 As at 2.33 to 2.52 Å, where Ga had 1 S at 2.31 Å and 3 As at 2.42 to 2.44 Å (of which 1 S is now 3.19 Å away), and lies 0.6 Å off the site. At a charge of −1, it has 2 As at 2.25 Å, where Ga had 1 S at 2.31 Å and 3 As at 2.42 to 2.44 Å (of which 1 As is now 3.29 Å away and 1 S is now 2.89 Å away), and lies 1.1 Å off the site. At a charge of −3, it has 1 S at 2.05 Å and 1 Ga at 2.25 Å, where Ga had 1 S at 2.31 Å and 3 As at 2.42 to 2.44 Å (of which 3 As are now 3.06 to 3.57 Å away), and lies 2.0 Å off the site, and one S atom has moved 1.4 Å away from the defect's site.", "With self-interaction taken out, the study in r²SCAN traps a hole 0.60 eV from the valence-band top, at a charge of 0. Methods can differ by half an eV or more on such a carrier, even on one structure.", "That near the conduction-band bottom, and at so high a charge, (−1/−3) may not lie in the gap at all, given the error of the correction for the cell's size.", "At a charge of −3 it has moved so far that it is really an interstitial beside a vacancy. Only the nearest neighbours are listed, so longer bonds may be left out.", "The charge 0 is stable by only 0.04 eV, which is within this method's error, so it may not be stable at all."], "on_the_method": {"known_error": "This sort of defect wasn't checked systematically, but donors' levels deeper than 0.1 eV were 0.4 eV from measured ones on average, and anion vacancies' 0.2 eV."}}, "run_times": {"this_property": ["Our DFT code, r²SCAN DFPT permittivity and Born charges with their ground state (11 atoms, 100 k-points, further k-points of its own for the field's response): 81 s on 16 vCPUs (AMD EPYC).", "Our DFT code, RPA@r²SCAN dielectric matrix at one q-point with its ground state (11 atoms, 4 k-points, 1,049 empty bands, 150 eV screening cutoff): 67 s on 16 vCPUs (Intel Xeon).", "Our DFT code, DD-RSH-CAM single point (11 atoms, 64 k-points): 83 s on 16 vCPUs (AMD EPYC).", "Our DFT code, DD-RSH-CAM's screened stand-in single point with band energies (11 atoms, 64 k-points, bands at 4 k-points): 2.3 min on 16 vCPUs (AMD EPYC).", "Our DFT code, r²SCAN single point (11 atoms, 32 k-points): 12 s on 4 vCPUs (Intel Xeon).", "Our DFT code, HSE06 single point with band energies (11 atoms, 64 k-points, bands at 4 k-points): 1.8 min on 16 vCPUs (AMD EPYC).", "Our DFT code, r²SCAN single point with band energies (11 atoms, 72 k-points, bands at 4 k-points): 20 s on 4 vCPUs (Intel Xeon).", "Our DFT code, r²SCAN DFPT Γ-point phonons, permittivity and Born charges with their ground state (11 atoms, 100 k-points, further k-points of its own for the field's response): 2.2 min on 16 vCPUs (Intel Xeon).", "pydefect, finite-size charge corrections, 41 runs: 2 to 5 s each on 4 vCPUs, summing to 1.8 min.", "Its runs, timed or not, include those on the perfect crystal, and the semilocal search for the defect's structures."]}}